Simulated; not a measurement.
{"formula": "Fe2V4O13", "space_group": "P2_1/c", "property": "band gap", "method": {"name": "HSE06, without phonons or spin–orbit coupling", "program": "dft", "known_error": "In our tests on 44 magnetic insulators of 3d metals, HSE06 missed the measured gap, mostly an edge of absorption, by 0.7 eV on average, and was usually too wide."}, "notes": ["HSE06's band edges were sought on its k-mesh, at points where the ground state's bands lie at or near their edges, and where its own levels pointed to a narrower gap. So a place that symmetry doesn't fix is usually taken from those bands, and is only rough.", "Excitations within a partly filled d shell can absorb light far below this gap.", "Coordinates of k are in the reciprocal axes of the conventional cell.", "The remaining notes are on the crystal's structure and ground state.", "r²SCAN+U can choose the wrong magnetic order, or give one to a crystal that really has none."], "structure": {"cell": {"a": 8.359, "b": 9.421, "c": 14.614, "beta": 102.63}, "sites": [["Fe", "4e", 0.193, 0.0006, 0.0073], ["Fe", "4e", 0.3052, 0.0011, 0.4837], ["V", "4e", 0.0418, 0.7097, 0.0919], ["V", "4e", 0.1405, 0.7405, 0.8239], ["V", "4e", 0.2538, 0.2237, 0.6721], ["V", "4e", 0.4683, 0.2134, 0.9057], ["O", "4e", 0.0084, 0.6178, 0.5464], ["O", "4e", 0.0571, 0.1668, 0.6845], ["O", "4e", 0.1386, 0.6157, 0.0243], ["O", "4e", 0.1414, 0.1371, 0.4116], ["O", "4e", 0.1602, 0.6155, 0.3902], ["O", "4e", 0.1579, 0.7136, 0.2093], ["O", "4e", 0.2326, 0.1156, 0.125], ["O", "4e", 0.28, 0.6196, 0.8702], ["O", "4e", 0.319, 0.1128, 0.6006], ["O", "4e", 0.3469, 0.6399, 0.5763], ["O", "4e", 0.3496, 0.116, 0.9588], ["O", "4e", 0.3872, 0.2245, 0.7834], ["O", "4e", 0.493, 0.1151, 0.4527]], "relaxed_in": "r²SCAN+U (U = 2.5 eV on Fe and 1 eV on V)", "starting_structure": "a measured one from the Crystallography Open Database"}, "values": {"band_gap_eV": 3.59, "gap_type": "indirect, but nearly direct", "valence_top_at": "Γ", "conduction_bottom_at": "zone-boundary point k = (0, 0.5, 0)", "least_direct_gap_eV": 3.62, "least_direct_gap_at": "near k = (0.5, 0.14, 0)", "sizes_of_the_largest_moments_within_atomic_spheres_μB": {"Fe": 4.04}}, "ground_state": {"method": "r²SCAN+U", "program": "dft", "energy_above_hull_meV_per_atom": 0, "band_gap_eV": 2.61, "magnetic_order": "antiferromagnetic"}, "run_times": {"this_property": ["HSE06 single point with band energies (76 atoms, 4 k-points, bands at 3 k-points, spin-polarised): 3.2 min on 32 vCPUs (AMD EPYC)."]}}